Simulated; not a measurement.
{"material": "amorphous Al₄₅Si₂₅Ge₁₉La₁₁ oxide", "family": "silicate glasses and oxynitrides", "design": {"base": "Al", "second": "Si", "second_percent": 25, "third": "La", "third_percent": 11, "fourth": "Ge", "fourth_percent": 19, "nitrogen": 0}, "nominal_atomic_percent": {"Al": 16.54, "Ge": 6.99, "La": 4.04, "O": 63.24, "Si": 9.19}, "method": "One cell of this glass, which learned potentials quenched from the melt and DFT then relaxed. One cell's values scatter about the glass's. Springs kept the hot anions from pairing. So fast a quench leaves more disorder than a real glass has, and the composition may really crystallise or unmix. VASP then calculated the cells in r²SCAN+rVV10 at one k-point, without spin. A cell counts as relaxed if no force is over 0.15 eV/Å. A learned potential proposes how the ions follow a strain or a field, and directions in which it slides are pinned. That can leave one cell's modulus a fifth too high. The moduli are Voigt's averages, an upper bound. Neighbours are counted within 1.32 times the cation's usual distance to its three nearest anions, and their means are over the cations. The mean bond length averages each kind of bond's median. The formation energy is from the elements' crystals and molecules, whose runs had their own cutoff and k-meshes, with no correction. The electrons' responses are plain r²SCAN's. The spectrum is of independent electrons on a finer mesh, with the empty bands raised by HSE06's shift. Tauc's line is fitted where α is 30,000 to 200,000 per cm, and no gap is given where it ends well below the cells' lowest transitions. The index is at 633 nm, from ε∞ in a finite field, with that spectrum's dispersion.", "check_against_measurements": {"summary": "Against measurements on dense films and bulk glasses of oxides and oxynitrides, this method's mean error, and its root-mean-square error in a change, were: density 1% low and 5% (45 cases); Young's modulus 18% low and 21% (29 cases); index 1% high and 3% (34 cases); dielectric constant κ 3% low and 37% (76 cases); Tauc gap 13% low and 23% (31 cases, and 1 with no value). Over amorphous materials of all sorts, they were 1% high and 2% for 50 bond lengths, and 1% high and 13% for 53 coordination numbers. No formation energy or thermal conductivity was compared.", "properties": {"density": {"bar": "met", "least_change_taken_as_resolved": "12%"}, "Young's modulus": {"bar": "missed, with an error in a change of 21% (23% among films), against a bar of 11% and 64% for predicting no change", "least_change_taken_as_resolved": "26%"}, "refractive index": {"bar": "missed, with an error in a change of 4.1% among films, against a bar of 3.5% and 19% for predicting no change", "least_change_taken_as_resolved": "7%"}, "dielectric constant κ": {"bar": "missed, with an error in a change of 37% (45% among films), against a bar of 15% and 90% for predicting no change", "least_change_taken_as_resolved": "45%"}, "Tauc gap": {"bar": "missed, with an error in a change of 23%, against a bar of 9% and 39% for predicting no change", "least_change_taken_as_resolved": "26%"}, "mean bond length": {"bar": "missed, with an error in a change of 2.7% among films, against a bar of 2% and 22% for predicting no change", "least_change_taken_as_resolved": "4%"}, "mean coordination number": {"bar": "missed, with an error in a change of 13% (15% among films), against a bar of 10% and 69% for predicting no change", "least_change_taken_as_resolved": "17%"}}}, "atoms_in_the_cell": {"Al": 16, "Ge": 7, "La": 4, "O": 62, "Si": 9}, "density_g_per_cm3": 3.589, "youngs_modulus_gpa": 84.077, "mean_coordination": 4.722, "mean_bond_length_angstrom": 1.898, "formation_energy_ev_per_atom": -2.911, "bulk_modulus_gpa": 60.619, "shear_modulus_gpa": 33.131, "failures": [], "structure_from_the_learned_potential": {"cubic_cell_side_angstrom": 10.817, "positions_angstrom": {"Al": [[5.207, 3.262, 0.489], [3.837, 0.733, 2.623], [6.536, 0.532, 1.35], [5.414, 9.656, 3.934], [7.914, 3.549, 1.11], [7.046, 7.382, 4.498], [1.737, 2.379, 4.789], [4.221, 8.362, 5.956], [5.921, 9.613, 9.212], [8.464, 2.671, 3.964], [8.715, 8.009, 9.324], [6.515, 1.372, 9.616], [1.373, 0.746, 0.733], [9.65, 5.383, 10.715], [9.455, 0.805, 2.356], [8.799, 4.348, 6.144]], "Ge": [[0.948, 2.868, 9.777], [2.893, 3.287, 1.89], [9.882, 1.044, 5.736], [2.547, 9.065, 2.174], [5.027, 0.628, 6.863], [9.388, 5.67, 3.158], [9.43, 7.349, 6.246]], "La": [[0.58, 9.683, 8.028], [6.632, 5.995, 8.081], [2.129, 6.221, 0.113], [5.549, 6.559, 1.251]], "O": [[9.583, 8.59, 2.04], [9.817, 9.094, 10.226], [5.054, 2.518, 9.651], [2.823, 10.727, 1.355], [9.085, 4.33, 4.227], [8.795, 7.03, 4.049], [3.675, 9.896, 3.46], [4.629, 6.583, 9.744], [7.177, 8.995, 3.559], [0.762, 1.106, 5.416], [2.253, 7.5, 8.92], [3.767, 4.371, 0.65], [8.479, 6.308, 9.701], [5.258, 7.957, 4.604], [7.116, 8.202, 1.086], [4.759, 4.373, 4.827], [5.395, 1.958, 5.794], [0.007, 8.295, 5.63], [7.068, 4.861, 5.818], [9.88, 5.7, 6.374], [1.868, 6.383, 4.844], [6.778, 2.102, 0.591], [8.092, 10.62, 1.752], [2.683, 1.982, 3.32], [1.632, 2.544, 0.872], [2.59, 4.807, 2.773], [0.48, 4.527, 10.386], [8.859, 2.458, 2.193], [7.049, 8.36, 8.93], [6.414, 4.487, 0.772], [1.052, 1.014, 9.832], [4.347, 2.191, 1.622], [8.048, 1.749, 8.986], [4.54, 7.257, 7.268], [6.813, 3.225, 3.651], [1.275, 8.795, 0.8], [0.089, 0.305, 1.735], [8.932, 2.56, 5.816], [9.723, 10.738, 7.003], [2.896, 2.863, 5.945], [4.644, 3.788, 7.512], [0.276, 5.866, 2.879], [10.474, 2.809, 8.527], [0.867, 3.832, 4.468], [10.621, 6.824, 0.349], [3.53, 7.72, 1.605], [6.119, 10.695, 10.589], [1.399, 8.595, 3.432], [9.725, 8.06, 7.875], [7.638, 7.544, 6.199], [5.623, 0.28, 2.81], [2.504, 3.349, 9.053], [3.682, 1.222, 7.857], [6.461, 5.929, 3.506], [8.806, 5.171, 1.574], [4.99, 10.053, 5.814], [4.274, 9.172, 8.955], [8.264, 4.147, 7.888], [6.147, 0.254, 8.144], [9.086, 0.874, 4.103], [2.505, 8.666, 5.94], [8.849, 3.734, 10.408]], "Si": [[1.4, 5.187, 3.841], [8.916, 3.071, 8.902], [8.017, 8.993, 2.122], [3.859, 2.723, 8.512], [1.443, 7.972, 4.915], [10.524, 8.407, 0.716], [6.324, 4.57, 4.392], [4.405, 3.285, 5.948], [3.85, 7.623, 8.737]]}}, "structure_relaxed_by_dft": {"cubic_cell_side_angstrom": 10.823, "positions_angstrom": {"Al": [[5.21, 3.269, 0.48], [3.832, 0.726, 2.605], [6.539, 0.553, 1.368], [5.432, 9.683, 3.944], [7.914, 3.565, 1.119], [7.046, 7.408, 4.517], [1.739, 2.369, 4.768], [4.223, 8.386, 5.951], [5.928, 9.628, 9.244], [8.471, 2.676, 3.957], [8.71, 8.005, 9.334], [6.541, 1.376, 9.64], [1.369, 0.705, 0.686], [9.659, 5.378, 10.721], [9.464, 0.82, 2.341], [8.787, 4.323, 6.167]], "Ge": [[0.958, 2.861, 9.79], [2.88, 3.276, 1.859], [9.878, 1.03, 5.725], [2.546, 9.061, 2.167], [5.075, 0.64, 6.876], [9.384, 5.676, 3.175], [9.43, 7.337, 6.26]], "La": [[0.561, 9.689, 8.071], [6.628, 5.985, 8.088], [2.118, 6.226, 0.069], [5.537, 6.569, 1.262]], "O": [[9.573, 8.581, 2.058], [9.795, 9.088, 10.25], [5.101, 2.55, 9.632], [2.819, 10.722, 1.336], [9.094, 4.33, 4.248], [8.793, 7.035, 4.084], [3.695, 9.887, 3.431], [4.61, 6.596, 9.746], [7.201, 9.036, 3.602], [0.75, 1.107, 5.39], [2.247, 7.542, 8.909], [3.76, 4.367, 0.633], [8.488, 6.298, 9.697], [5.269, 7.977, 4.608], [7.078, 8.235, 1.141], [4.761, 4.364, 4.8], [5.485, 1.987, 5.832], [0.005, 8.274, 5.637], [7.06, 4.845, 5.824], [9.85, 5.68, 6.441], [1.89, 6.402, 4.835], [6.784, 2.12, 0.604], [8.093, 10.64, 1.758], [2.658, 1.974, 3.279], [1.624, 2.514, 0.823], [2.563, 4.792, 2.751], [0.479, 4.532, 10.402], [8.881, 2.476, 2.188], [7.04, 8.358, 8.972], [6.411, 4.506, 0.758], [1.054, 0.976, 9.79], [4.339, 2.172, 1.582], [8.108, 1.696, 9.05], [4.539, 7.283, 7.267], [6.826, 3.254, 3.612], [1.26, 8.801, 0.799], [0.076, 0.3, 1.693], [8.921, 2.545, 5.815], [9.725, 10.723, 6.99], [2.948, 2.769, 5.901], [4.62, 3.82, 7.495], [0.267, 5.882, 2.908], [10.491, 2.832, 8.534], [0.892, 3.848, 4.513], [10.619, 6.822, 0.362], [3.507, 7.696, 1.594], [6.109, 10.717, 10.618], [1.391, 8.621, 3.435], [9.721, 8.062, 7.89], [7.628, 7.544, 6.223], [5.629, 0.308, 2.83], [2.514, 3.337, 9.057], [3.724, 1.228, 7.87], [6.472, 5.954, 3.517], [8.811, 5.175, 1.583], [4.996, 10.079, 5.81], [4.283, 9.198, 8.97], [8.233, 4.096, 7.904], [6.187, 0.252, 8.166], [9.091, 0.878, 4.085], [2.509, 8.696, 5.934], [8.856, 3.735, 10.424]], "Si": [[1.407, 5.196, 3.848], [8.927, 3.049, 8.926], [8.017, 9.02, 2.151], [3.879, 2.734, 8.514], [1.445, 7.988, 4.918], [10.516, 8.405, 0.731], [6.33, 4.584, 4.386], [4.433, 3.275, 5.935], [3.85, 7.652, 8.734]]}}, "run_times": ["melt and quench on the learned potential PET-MAD-S 1.6 (with VASP's single points, to correct its pressure), 6 runs (98 to 103 atoms): 5,322 to 7,241 s each on 4 vCPUs (AMD EPYC).", "r²SCAN+rVV10 relaxation in VASP, 6 runs (98 to 103 atoms): 475 to 1,817 s each on 16 vCPUs (AMD EPYC, Intel Xeon).", "r²SCAN response to a field in VASP, 4 runs (98 to 103 atoms): 1,982 to 2,247 s each on 16 vCPUs (AMD EPYC, Intel Xeon).", "r²SCAN+rVV10 force constants in VASP, 4 runs (98 to 103 atoms): 1,220 to 1,776 s each on 16 vCPUs (AMD EPYC, Intel Xeon).", "r²SCAN+rVV10 elastic constants in VASP, with no result: 2,482 s on 16 vCPUs (AMD EPYC).", "HSE06 levels in VASP, 4 runs (98 to 103 atoms): 192 to 318 s each on 16 vCPUs (AMD EPYC, Intel Xeon).", "r²SCAN optical spectrum in VASP, 4 runs (98 to 103 atoms): 532 to 1,139 s each on 16 vCPUs (AMD EPYC).", "r²SCAN+rVV10 elastic constants in VASP, 5 runs (98 to 103 atoms): 1,840 to 2,942 s each on 16 vCPUs (AMD EPYC, Intel Xeon)."]}